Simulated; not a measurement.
{"property": "adsorption energy", "adsorbate": "SiHMe3", "adsorbate_name": "trimethylsilane", "adsorbate_formula": "C3H10Si", "surface": "θ-TaN(0001), with a full layer of NH in the places of the next N", "series": ["Adsorption of trimethylsilyl compounds, Me3SiX, on θ-TaN(0001), with a full layer of NH in the places of the next N, changing the group X", "Adsorption of SiHMe3 on NHx-ended nitrides, changing the nitride"], "definition": "The energy of the slab with one adsorbate, less those of the relaxed clean slab and the free adsorbate, so that a negative one means binding. It has no zero-point, thermal or spin–orbit term.", "method": "Plane-wave PAW DFT, with a dipole correction and Gaussian smearing of 0.2 eV, extrapolated to none. r²SCAN+rVV10 relaxed the slabs at a cutoff of 570 eV with a shifted 2×2 mesh, and their energies are single points with a shifted 3×3 mesh. rev-vdW-DF2 and vdW-DF2 each relaxed the lowest structure and its references again, with no search of its own (so a looser form may be lower in it) and with the slab scaled to its own lattice, at 510 eV (570 for vdW-DF2). The free adsorbate is in a box, at Γ with 0.01 eV of smearing, relaxed from a conformer that the learned potential OrbMol chose. The DFT code's cutoffs are the middle of a smooth edge, and its single points have its search for lower electronic states. The slab's runs have no spin.", "slab": "The slab was cut from the bulk crystal, with 7 atomic layers, and Ta outermost on both sides. The lowest 3 are held at the bulk's places. Its cell has 48 Ta, 48 N and 12 H, and one adsorbate on one side, which is 1.12 per nm².", "search": "The learned potential PET-MAD with D3 and another learned potential proposed poses from 240 starts and 48 further moves. DFT took a few steps in 10 trials, and went on to relax 4. The search was for the whole molecule, and didn't look for its reactions, whose products may lie much lower. Starts were put in contact, so a barrier may lie between the gas and a structure here.", "known_errors": "This sort of face wasn't checked against measurements. On others r²SCAN+rVV10 mostly bound small adsorbates too strongly, with mean errors of 23% for atoms, radicals and CO on bare metals, 31% for other molecules there and 41% on bare conducting compounds. Against the RPA on its own structures, on Cu, Ru, Mo and TiN, r²SCAN+rVV10 bound molecules more strongly by 0.42 eV on average (44%, in 38 cases), and atoms and radicals by 0.45 eV (12%, in 17). rev-vdW-DF2 did so by 21% and 13%. In 70 random cases, two searches that were at least as thorough as this one differed by over 0.05 eV in five (by up to 1.2 eV, or about 50%), and in a sixth only one of them found a minimum with the molecule whole. So a lower structure is missed in a few per cent or more. In 25 cases, 1.3 to 2 times the area moved the energy by 0.02 eV on average (1%), and 0.19 at most. On ten metallic faces two more held layers moved CO's and O's energies by 0.06 eV on average (2%), and by 0.13 at most.", "notes": ["θ-TaN has the structure of WC, and isn't the usual hexagonal phase, ε. Barrier films are mostly cubic or amorphous. The full, ordered layer is an idealised ending."], "adsorption_energy_eV": {"r²SCAN+rVV10": -0.45, "rev-vdW-DF2": -0.39, "vdW-DF2": -0.41}, "agreement": "The 3 functionals agree on the sign. They span 0.06 eV, or 13% of r²SCAN+rVV10's value.", "in_r²SCAN+rVV10": {"geometry": {"about": "A bond here is a distance within 0.4 Å of the sum of two covalent radii, or 0.3 Å with H.", "binding": "No atom of it is within bonding distance of the surface, and it has no ordinary hydrogen bond.", "pair_that_comes_nearest_to_a_bond_ang": {"adsorbate H to surface H": 2.08}, "height_of_its_lowest_C_over_the_outermost_N_ang": 3.37, "largest_move_in_the_slab_but_for_H_ang": {"N": 0.01}, "shortest_distance_to_its_periodic_images_ang": 5.95}, "parts_of_the_energy_eV": {"straining_the_slab": 0.01, "straining_the_adsorbate": 0.0, "between_its_periodic_images_without_the_slab": 0.0, "joining_the_two_in_those_shapes": -0.46}, "rVV10's_term_within_the_whole_eV": -0.34, "bader_charges_e": {"net_on_the_adsorbate's_atoms": -0.01}, "dipole_of_the_free_adsorbate_debye": 0.62, "work_function_clean_and_covered_eV": [2.97, 3.27], "structure": {"about": "In Å, from the slab's nearest atom, with z along the outward normal.", "cell_ang": [[10.15, 0.0, 0.0], [-5.075, 8.79, 0.0], [0.0, 0.0, 32.0]], "adsorbate": ["Si 3.43 0.00 2.97", "H 3.43 0.00 4.47", "C 1.67 -0.01 2.36", "H 1.13 -0.90 2.70", "H 1.65 -0.01 1.27", "H 1.12 0.87 2.71", "C 4.33 -1.53 2.36", "H 3.84 -2.44 2.71", "H 5.36 -1.55 2.71", "H 4.34 -1.55 1.27", "C 4.31 1.54 2.37", "H 5.35 1.57 2.72", "H 4.33 1.55 1.27", "H 3.81 2.44 2.71"], "nearest_atoms_of_the_slab": ["H 0.00 0.00 0.00", "H 5.16 -2.98 0.00", "H 5.16 2.98 0.00", "H 2.57 -1.51 0.00", "H 2.56 1.51 0.00", "H 5.18 0.00 0.00", "N 5.13 2.93 -1.01", "N 0.04 -0.01 -1.01", "N 5.13 -2.94 -1.01", "N 5.13 -0.01 -1.01", "N 2.58 1.47 -1.01", "N 2.58 -1.48 -1.01", "Ta 1.74 -0.01 -2.24", "Ta 4.28 -1.47 -2.24", "Ta 4.28 1.46 -2.24", "H 0.05 -2.93 0.00", "H 2.59 4.40 0.00", "H 7.67 -1.47 0.00", "H 2.59 -4.40 0.00", "H 0.05 2.93 0.00", "H 7.67 1.47 0.00"]}}, "as_the_other_functionals_relaxed_it": {"rev-vdW-DF2": {"lattice_longer_by_percent": 0.3, "distance_from_its_H_to_H_ang": 2.12}, "vdW-DF2": {"lattice_longer_by_percent": 2.7, "distance_from_its_H_to_H_ang": 2.21}}, "orbital_levels_from_the_vacuum_eV": {"about": "An empty level within 1.2 eV of the vacuum is left out.", "r²SCAN+rVV10": {"free_adsorbate": {"highest_filled": -7.49}}}, "runs_below": "They are those on the slab with its adsorbate, and any that ran out of memory. The references' had like inputs, and are left out with their warnings. The first steps were stopped after six on purpose, which the DFT code can call a failure.", "run_times": ["relaxations with a learned potential, and not DFT (122 atoms): 36 s on one shared H100.", "search for poses with the learned potential PET-MAD-S 1.6.0 and D3 (122 atoms): 950 s on 16 vCPUs (Intel Xeon).", "r²SCAN+rVV10 first steps from several poses in the DFT code, 3 runs (122 atoms): 1,052 to 3,341 s each on 8 vCPUs (AMD EPYC, Intel Xeon).", "r²SCAN+rVV10 relaxation, 2 runs (122 atoms): 107 s each on 8 vCPUs (AMD EPYC).", "run in the DFT code that needed more memory, 2 runs: 960 to 1,282 s each on 8 vCPUs (AMD EPYC, Intel Xeon).", "r²SCAN+rVV10 single point (122 atoms): 630 s on 16 vCPUs (Intel Xeon).", "r²SCAN+rVV10 single point, 3 runs (122 atoms): 925 to 2,829 s each on 8 vCPUs (AMD EPYC, Intel Xeon).", "rev-vdW-DF2 relaxation (122 atoms): 262 s on 8 vCPUs (AMD EPYC).", "rev-vdW-DF2 single point (122 atoms): 187 s on 8 vCPUs (AMD EPYC).", "vdW-DF2 relaxation (122 atoms): 367 s on 8 vCPUs (Intel Xeon).", "vdW-DF2 single point (122 atoms): 399 s on 8 vCPUs (Intel Xeon)."]}